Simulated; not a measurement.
{"formula": "Mg4Pt", "space_group": "Pbam", "property": "electric field gradients and quadrupole couplings", "method": {"name": "r²SCAN", "program": "dft", "known_error": "These runs use's own PAW data, which differ from the ground state's."}, "notes": ["The gradients are for atoms at rest. Vzz is the tensor's principal value of largest size. A coupling is the size of eQVzz/h, for the isotope's tabulated quadrupole moment Q (Stone, IAEA, INDC(NDS)-0833, 2021). A site's number counts its element's sites in the structure's order.", "Spin–orbit coupling is left out, which can move the gradients at and beside Pt. In our tests it moved some heavy elements' by next to nothing, and Bi's in Bi₂Se₃ by over half.", "We haven't compared a gradient at Pt with measurement, so the known error doesn't cover it."], "caution": "Some of these results are doubtful; see the notes after them.", "structure": {"cell": {"a": 5.599, "b": 7.971, "c": 4.629}, "sites": [["Mg", "4g", 0.0939, 0.3258, 0], ["Mg", "4h", 0.2322, 0.0753, 0.5], ["Pt", "2a", 0, 0, 0]], "relaxed_in": "r²SCAN", "starting_structure": "a calculated one from the Alexandria database"}, "values": {"sites": {"Mg1": {"Vzz_1e21_V_per_m2": -2.37, "asymmetry": 0.37, "isotope": "25Mg", "quadrupole_coupling_size_MHz": 11.4, "highest_NQR_line_MHz": 3.34}, "Mg2": {"Vzz_1e21_V_per_m2": 2.09, "asymmetry": 0.96, "isotope": "25Mg", "quadrupole_coupling_size_MHz": 10.1, "highest_NQR_line_MHz": 2.68}, "Pt": {"Vzz_1e21_V_per_m2": 1.1, "asymmetry": 0.98}}}, "ground_state": {"method": "r²SCAN", "program": "dft", "energy_above_hull_meV_per_atom": 93, "magnetic_order": "none"}, "notes_on_the_results": {"notes": ["At Pt, a coarser mesh of k-points changes the gradient by 16%.", "By Löwdin's projections in the DFT code, Pt's d orbitals hold 9.56 electrons, and dxy + dx²−y² − (dxz + dyz)/2 − dz² is −0.01, with z along the axis of Vzz. These counts move charge from anions to cations, so they compare only between sites with like neighbours, and to about 0.03 electron. A positive imbalance makes Vzz more positive, but uneven p orbitals, which aren't counted, often outweigh it.", "The gradient at Pt is what is left of large parts that cancel.", "At Mg1 and Mg2, a coarser mesh of k-points may change the gradient by up to a quarter, or by 0.04 × 10²¹ V/m² where it is small.", "Where the asymmetry is near 1, Vzz's sign and axis say little."]}, "run_times": {"this_property": ["r²SCAN single point with electric field gradients (10 atoms, 2,002 k-points): 2.2 min on 4 vCPUs (Intel Xeon).", "r²SCAN single point with electric field gradients on a coarser k-mesh as a check (10 atoms, 864 k-points): 55 s on 4 vCPUs (Intel Xeon).", "r²SCAN single point (10 atoms, 420 k-points): 38 s on 4 vCPUs (Intel Xeon).", "Together these used 15 vCPU-minutes."]}}